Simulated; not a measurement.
{"formula": "TiRhSi", "space_group": "Pnma", "property": "Raman spectrum", "method": {"name": "harmonic modes at Γ, from force constants by perturbation theory in r²SCAN", "program": "The DFT code, with our own scripts for the modes and their symmetries", "known_error": "In our tests on 8 metals, half of 23 measured Raman lines were met within 2.1%, but three were 13 to 15% off."}, "notes": ["Only a few kinds of bond are examined in naming a mode's motion, so it may also stretch others.", "The lines' areas aren't calculated.", "The k-points can move a metal's low modes far: in our tests a denser mesh raised one by half in one metal, and made a large imaginary one real in another."], "caution": "Some of these results are doubtful; see the notes after them.", "structure": {"cell": {"a": 6.258, "b": 3.804, "c": 7.222}, "sites": [["Ti", "4c", 0.0238, 0.25, 0.1838], ["Rh", "4c", 0.1515, 0.25, 0.5648], ["Si", "4c", 0.269, 0.25, 0.8797]], "relaxed_in": "r²SCAN", "starting_structure": "a calculated one from the Materials Project"}, "values": {"lines_allowed_by_symmetry": 18, "strongest_line_cm-1": null, "strongest_line_percent_of_area": null, "strongest_line_efficiency_1e-9_per_cm_per_sr": null, "total_efficiency_1e-9_per_cm_per_sr": null, "lines": [{"frequency_cm-1": 114, "symmetry": "Ag", "kinetic_energy_and_motion": "Rh 64%, Ti 20%, Si 16%"}, {"frequency_cm-1": 116, "symmetry": "B2g", "kinetic_energy_and_motion": "Rh 71%, Ti 22%"}, {"frequency_cm-1": 152, "symmetry": "B1g", "kinetic_energy_and_motion": "Ti 45%, Rh 36%, Si 19%"}, {"frequency_cm-1": 169, "symmetry": "B3g", "kinetic_energy_and_motion": "Rh 87%"}, {"frequency_cm-1": 170, "symmetry": "Ag", "kinetic_energy_and_motion": "Rh 54%, Ti 32%"}, {"frequency_cm-1": 190, "symmetry": "B3g", "kinetic_energy_and_motion": "Ti 98%"}, {"frequency_cm-1": 200, "symmetry": "B2g", "kinetic_energy_and_motion": "Rh 46%, Ti 38%, Si 16%"}, {"frequency_cm-1": 200, "symmetry": "B1g", "kinetic_energy_and_motion": "Rh 56%, Ti 44%"}, {"frequency_cm-1": 203, "symmetry": "Ag", "kinetic_energy_and_motion": "Rh 52%, Ti 43%"}, {"frequency_cm-1": 204, "symmetry": "B2g", "kinetic_energy_and_motion": "Ti 52%, Rh 45%"}, {"frequency_cm-1": 213, "symmetry": "Ag", "kinetic_energy_and_motion": "Ti 83%, Rh 16%"}, {"frequency_cm-1": 238, "symmetry": "B2g", "kinetic_energy_and_motion": "Ti 73%, Rh 26%"}, {"frequency_cm-1": 334, "symmetry": "B2g", "kinetic_energy_and_motion": "Si 84%; stretches Rh–Si"}, {"frequency_cm-1": 352, "symmetry": "Ag", "kinetic_energy_and_motion": "Si 76%, Ti 21%"}, {"frequency_cm-1": 382, "symmetry": "B3g", "kinetic_energy_and_motion": "Si 88%; stretches Rh–Si"}, {"frequency_cm-1": 396, "symmetry": "Ag", "kinetic_energy_and_motion": "Si 87%; stretches Rh–Si"}, {"frequency_cm-1": 409, "symmetry": "B1g", "kinetic_energy_and_motion": "Si 81%; stretches Rh–Si"}, {"frequency_cm-1": 417, "symmetry": "B2g", "kinetic_energy_and_motion": "Si 90%; stretches Rh–Si"}], "optical_modes_by_where_symmetry_allows_them": {"Raman": "6Ag + 3B1g + 6B2g + 3B3g", "infrared": "5B1u + 2B2u + 5B3u", "neither Raman nor infrared": "3Au"}}, "ground_state": {"method": "r²SCAN", "program": "dft", "energy_above_hull_meV_per_atom": 0, "magnetic_order": "none"}, "notes_on_the_results": {"notes": ["In r²SCAN the crystal has no gap, so any laser would be in resonance.", "A separate calculation of its harmonic spectrum, by frozen waves, found no imaginary mode at its own wavevectors.", "The remaining notes are on the crystal's structure and ground state.", "Learned potentials relaxed some other structures of this formula and put them higher, and DFT didn't calculate them, so one may still be lower."]}, "run_times": {"this_property": ["r²SCAN DFPT Γ-point phonons with their ground state (12 atoms, 540 k-points): 22 min on 16 vCPUs (Intel Xeon)."]}}